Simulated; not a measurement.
{"material": "A free film of tetragonal (P4₂/nmc) ZrO2 with (100) faces, 12 layers of cations thick, at its crystal's own lattice, bare", "series": ["A free film of tetragonal (P4₂/nmc) ZrO2 with (100) faces, at its crystal's own lattice, bare. What changes is the thickness.", "A free film of a compound in the phase tetragonal (P4₂/nmc) with (100) faces, 12 layers of cations thick, at its crystal's own lattice, bare. What changes is the compound.", "A free film of ZrO2 with faces that come from the fluorite cube's {110}, 12 layers of cations thick, at its crystal's own lattice, bare. What changes is the phase and its face."], "method": "Plane-wave PAW DFT in VASP 6.6.1, with static nuclei and a 600 eV cutoff, on a neutral periodic film of Zr24O48 with 14 Å of vacuum and a dipole correction. It was cut from the crystal's r²SCAN+rVV10 structure (indexed on a cell of 3.595, 3.595 and 5.204 Å at 90.0°, 90.0° and 90.0°), with a face of 5.204 × 7.189 Å at 90.0°. Energies are on a 2×1 k-mesh that is shifted off Γ. Levels are on a 2×2 one with Γ, which can miss a band's edge, and so are HSE06's energies, as differences from r²SCAN+rVV10's. One-shot HSE06 is HSE06's energy and levels on r²SCAN+rVV10's orbitals, without self-consistency. There is no vibrational energy, substrate or electrode. The learned potential PET-MAD, with an electrostatic term of ours, relaxed 209 arrangements of a face on 1 cut between the layers of cations, with the inside held, and then 24 whole films. It also relaxed 7 starts made from the forms that like films take at another thickness or strain, in a smaller cell or in a like compound. With steps from PET-MAD, r²SCAN+rVV10 relaxed 2 structures, and this is the lowest that keeps the phase. The others ended +0.52 eV from it. No larger cell was searched, and no other phase unless this film or a like one fell into it. Every atom was free, with no symmetry. The other functionals' values are single points on that structure and on its crystal's. By our own marks, a film keeps its phase if at most a twentieth of its middle layers' bonds break, as few are new, and as vectors they lie within 0.3 Å of the crystal's on average, and keep 40% of the differences between their lengths. A bond that moves by over 1.2 Å counts as broken.", "known_errors": ["r²SCAN+rVV10's bare surface energies, as means over Wulff shapes, against 17 measured on oxides, nearly all by calorimetry on powders: 28% off on average (our mark is 25%), and 7 are too large in size; the changes between them are 79% off (mark 50%), and 37 of 49 go the right way. This missed our marks. The measurements disagree too: monoclinic ZrO2 has 3.45 J/m² by its heat of solution (Radha et al., 2009), and 1.93 by that of adsorbing water (Drazin and Castro, 2015).", "r²SCAN+rVV10's shifts of the outer atoms, against 18 from diffraction on TiO2, Al2O3, MgO and ZnO: 64% off on average (our mark is 40%), and 12 are too large in size; 16 of 18 have the right sign. This missed our marks.", "The crystals' ionisation energies in HSE06, one-shot or self-consistent, against 9 from photoemission on oxides and GaN: 7% off on average (our mark is 10%), and 3 are too large in size; the changes between them are 71% off (mark 50%), and 24 of 27 go the right way. This missed our marks.", "A search with twice the effort, from another seed, found a lower form, by over 0.02 J/m², in 0 of 40 bare films that keep their phase. The largest gain was 0.00 J/m², or 0% of their mean surface energy.", "The records give the forms so found, but a film with no such start may have missed as much.", "In PBEsol, Quantum ESPRESSO's energies for each area differ from VASP's by 1.1% on average, in 82 of our bare films.", "On average over the 319 of our bare ZrO2 films that had both, one-shot HSE06 differs from self-consistent HSE06 by 0.2% in the energy for each area, +0.05 eV (+0.6%) in the ionisation energy and +0.12 eV (+2.4%) in the gap."], "thickness_at_the_crystal's_density_nm": 2.16, "r²SCAN+rVV10_phase": "Of the 96 bonds that its middle has as cut, it has broken 0, and it has made 0 new. As vectors they lie 0.17 Å from the crystal's, and have 104% of the differences between their lengths. The coordination there is 6.4. So it keeps its phase.", "energies": {"about": "The film's energy over that of its crystal, for the area of its two faces, so it's their mean.", "surface_energy_J_per_m2": {"r²SCAN+rVV10": 1.643, "r²SCAN": 1.375, "PBEsol": 1.263, "LDA": 1.532, "one-shot HSE06": 1.236, "spread_as_percent_of_the_main_value": 25}, "the_compound's_usual_phase": "monoclinic (P2₁/c)", "the_film's_energy_over_that_phase's_crystal_meV_per_cation": {"r²SCAN+rVV10": 380.6, "r²SCAN": 347.4, "PBEsol": 324.5, "LDA": 352.8, "one-shot HSE06": 337.2}, "its_own_crystal's_part_of_that_meV_per_cation": {"r²SCAN+rVV10": 60.9, "r²SCAN": 79.8, "PBEsol": 78.7, "LDA": 54.7, "one-shot HSE06": 96.6}}, "r²SCAN+rVV10_stress": {"about": "The film's stress beyond its crystal's, as the mean of its two faces. It's positive where a face would shrink, and x is along the cell's first axis.", "surface_stress_N_per_m": {"xx": -5.32, "yy": 8.59, "xy": -0.05}}, "levels_eV": {"the_top's_vacuum_over_the_bottom's": {"r²SCAN+rVV10": 0.01, "r²SCAN": 0.01, "PBEsol": 0.01, "LDA": 0.01}, "about_the_edges": "Against the vacuum beside each face. The film's own edges are its last filled and first empty levels, wherever in the film they lie. The crystal's edges are those of the bulk, placed by the mean potential at the middle layers' cations, so they leave out surface states and confinement.", "the_film's_own_edges": {"r²SCAN+rVV10": {"top": {"ionisation_energy": 5.92, "electron_affinity": 1.95}, "bottom": {"ionisation_energy": 5.91, "electron_affinity": 1.94}, "gap": 3.97}, "one-shot HSE06": {"top": {"ionisation_energy": 6.67, "electron_affinity": 1.52}, "bottom": {"ionisation_energy": 6.66, "electron_affinity": 1.51}, "gap": 5.15}}, "the_crystal's_edges": {"r²SCAN+rVV10": {"top": {"ionisation_energy": 6.21, "electron_affinity": 1.63}, "bottom": {"ionisation_energy": 6.2, "electron_affinity": 1.62}, "gap": 4.58}, "one-shot HSE06": {"top": {"ionisation_energy": 6.93, "electron_affinity": 1.15}, "bottom": {"ionisation_energy": 6.92, "electron_affinity": 1.14}, "gap": 5.79}}}, "r²SCAN+rVV10_structure": {"about": "Coordinations are Hoppe's effective ones, with their weighted bond lengths. An anion's charge is Bader's, with its hydrogens'. A face's anions are those down to 1.2 Å under its outer layer of cations.", "space_group_within_0.05_A": "P2_1/m", "its_cut_leaves_two_like_faces": true, "the_crystal": {"coordination": 6.7, "bond_A": 2.156, "bader_charge_e": 2.69, "anions": ["8 O on 4 cations at 2.23 Å, -1.34 e"]}, "layers_of_cations_from_the_top": {"coordination": [5.6, 6.6, 6.1, 6.6, 6.3, 6.6, 6.6, 6.3, 6.6, 6.1, 6.6, 5.6], "bond_A": [2.115, 2.146, 2.118, 2.149, 2.137, 2.15, 2.15, 2.138, 2.149, 2.118, 2.146, 2.115], "bader_charge_e": [2.62, 2.65, 2.66, 2.69, 2.68, 2.69, 2.69, 2.68, 2.69, 2.66, 2.65, 2.62]}, "spacings_between_them_A": [1.196, 2.405, 1.443, 2.109, 1.583, 2.012, 1.585, 2.105, 1.446, 2.402, 1.197], "their_changes_from_the_crystal's_percent": [-33.4, 33.8, -19.7, 17.4, -11.9, 11.9, -11.8, 17.1, -19.6, 33.7, -33.4], "each_face's_anions_and_any_foreign_ones_inside": {"top": ["4 O on 3 cations at 2.16 Å, -1.32 e"], "bottom": ["4 O on 3 cations at 2.16 Å, -1.32 e"]}, "cell_A": [[5.204, 0.0, 0.0], [0.0, 7.189, 0.0], [0.0, 0.0, 34.2]], "fractional_positions": {"O": "0.4380 0.5002 0.7957; 0.4380 0.0002 0.7957; 0.9677 0.5000 0.7937; 0.9677 0.0000 0.7937; 0.4849 0.2501 0.7420; 0.4849 0.7501 0.7420; 0.9717 0.2500 0.7392; 0.9717 0.7500 0.7392; 0.7904 0.0001 0.6877; 0.7904 0.5000 0.6877; 0.2803 0.0001 0.6832; 0.2803 0.5001 0.6832; 0.8557 0.7500 0.6321; 0.8557 0.2500 0.6321; 0.3643 0.7501 0.6319; 0.3643 0.2501 0.6319; 0.7236 0.5001 0.5801; 0.7236 0.0001 0.5801; 0.2196 0.5000 0.5779; 0.2196 0.0000 0.5779; 0.3126 0.2500 0.5265; 0.3126 0.7500 0.5265; 0.8092 0.2500 0.5260; 0.8092 0.7500 0.5260; 0.6897 0.0001 0.4739; 0.6897 0.5001 0.4739; 0.1864 0.0000 0.4734; 0.1864 0.5000 0.4734; 0.2794 0.7500 0.4220; 0.2794 0.2500 0.4220; 0.7755 0.7500 0.4198; 0.7755 0.2500 0.4198; 0.1362 0.4999 0.3680; 0.1362 0.9999 0.3680; 0.6446 0.5001 0.3678; 0.6446 0.0001 0.3678; 0.2207 0.2499 0.3167; 0.2207 0.7499 0.3167; 0.7109 0.2500 0.3122; 0.7109 0.7500 0.3122; 0.5302 0.0000 0.2607; 0.5301 0.5000 0.2607; 0.0171 0.9999 0.2579; 0.0171 0.4999 0.2579; 0.5347 0.7500 0.2062; 0.5348 0.2500 0.2062; 0.0644 0.7499 0.2043; 0.0644 0.2499 0.2043", "Zr": "0.2184 0.2501 0.7848; 0.2184 0.7501 0.7848; 0.7064 0.5001 0.7498; 0.7065 0.0001 0.7498; 0.0864 0.7501 0.6795; 0.0864 0.2501 0.6795; 0.5686 0.5001 0.6373; 0.5686 0.0001 0.6373; 0.0260 0.2500 0.5757; 0.0260 0.7500 0.5757; 0.5116 0.5000 0.5294; 0.5116 0.0000 0.5294; 0.9875 0.7500 0.4705; 0.9874 0.2500 0.4705; 0.4733 0.0000 0.4242; 0.4733 0.5000 0.4242; 0.9322 0.2499 0.3626; 0.9322 0.7499 0.3626; 0.4145 0.4999 0.3204; 0.4145 0.9999 0.3204; 0.7956 0.7500 0.2501; 0.7956 0.2500 0.2501; 0.2837 0.9999 0.2151; 0.2838 0.4999 0.2151"}}, "run_times": ["a crystal's r²SCAN+rVV10 relaxation in VASP, with steps from PET-MAD, 10 runs (12 to 24 atoms): 274 to 1,537 s each on 16 vCPUs (AMD EPYC, Intel Xeon).", "a search of the faces with the learned potential PET-MAD, 2 runs (72 atoms): 254 to 380 s each on 16 vCPUs (AMD EPYC, Intel Xeon).", "a film's r²SCAN+rVV10 relaxation in VASP, with steps from PET-MAD, 3 runs (72 atoms): 730 to 2,263 s each on 16 vCPUs (AMD EPYC, Intel Xeon).", "relaxations with the learned potential PET-MAD (72 atoms): 78 s on 8 vCPUs (AMD EPYC).", "a film's single points in VASP, in r²SCAN+rVV10, r²SCAN, PBEsol and the LDA, with Bader's charges by critic2 (72 atoms): 1,236 s on 16 vCPUs (AMD EPYC).", "a film's one-shot HSE06 single point in VASP, after one in r²SCAN+rVV10 (72 atoms): 1,667 s on 16 vCPUs (AMD EPYC).", "a crystal's single points in VASP, in r²SCAN+rVV10, r²SCAN, PBEsol and the LDA, with Bader's charges by critic2 (12 atoms): 193 s on 8 vCPUs (AMD EPYC).", "a crystal's one-shot HSE06 single point in VASP, after one in r²SCAN+rVV10, 3 runs (12 atoms): 183 to 250 s each on 8 vCPUs (AMD EPYC).", "a crystal's single points in VASP, in r²SCAN+rVV10, r²SCAN, PBEsol and the LDA, with Bader's charges by critic2, 2 runs (12 atoms): 155 to 179 s each on 16 vCPUs (AMD EPYC).", "a crystal's r²SCAN+rVV10 relaxation in VASP, with steps from PET-MAD, 2 runs (12 atoms): 330 to 446 s each on 8 vCPUs (Intel Xeon)."]}